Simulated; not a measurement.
{"fragment": "CHC", "formula": "C2H", "face": "Mo(110)", "about": "Part of a network of reactions for the thermal atomic layer deposition of Mo on itself. The slab was cut from the crystal at rev-vdW-DF2's lattice (a = 3.149 Å), and is 6.7 Å thick, with its lowest 50% of atoms held. In rev-vdW-DF2's tests of this slab with Cl, CO and an adatom, a finer k-mesh than the energies' moved an energy of adsorption by up to 0.03 eV (1.5%), a wider cell (where the site was the same) by 0.02 eV (0.8%), and more held layers by 0.02 eV (0.9%), where the percentages are of those energies' mean size. ", "method": "Plane-wave PAW DFT. rev-vdW-DF2 made the structures and vibrations, from starts that learned potentials proposed, and r²SCAN+rVV10, optB88-vdW and RPBE are single points on those structures. optB88-vdW is close kin to rev-vdW-DF2, so their agreement shows little, and RPBE has no dispersion, so it binds large fragments too weakly. A star marks what is adsorbed. Each fragment is alone in its cell on a clean face, where a film that grows is crowded and rough. Energies are electronic, with no zero-point energy unless they say so. The slab is Mo64, with its lowest 32 atoms held, in a cell of 1.12 nm² by 22.5 Å, with a dipole correction. Its k-mesh is 2×2 shifted for structures and 3×3 for energies, which are extrapolated from a Gaussian smearing of 0.2 eV. Each energy had a search for lower electronic states. rev-vdW-DF2's also tested for a magnet, and the other methods have spin only where it found one. Free molecules and solids were relaxed in rev-vdW-DF2 too, in cells and meshes of their own, and each method has one cutoff for them and the slab. Atoms count as bonded within 1.22 times the sum of their covalent radii plus 0.1 Å, and hollows of different stacking aren't told apart. Wavenumbers are with the slab held still, so by the reduced mass the stretch of a bond to one of its atoms is too low, by up to about half where that atom is much the lighter.", "search": "The learned potential PET-MAD relaxed 40 starts, which were made by docking it at random sites. It then tried 16 changes to the lowest. Another learned potential relaxed 48 more starts. DFT relaxed 2 of the proposed structures.", "known_errors": ["Against 9 binding energies of H, O and small molecules on Ru, Rh and Ir, derived from measurements, the mean absolute error was 0.33 eV (29% of the mean size) in rev-vdW-DF2, 0.49 (43%) in r²SCAN+rVV10, 0.33 (29%) in optB88-vdW and 0.29 (25%) in RPBE. In rev-vdW-DF2, all of them were too strong. RPBE's error is mostly that of NH₃ and two alkanes, which it binds too weakly or not at all. In rev-vdW-DF2, 7 differences between them of over 0.2 eV (0.61 on average) were 25% off, and 100% had the right sign. So rev-vdW-DF2 missed our pass mark (0.2 eV and 25%, with differences under 50% off and 85% right in sign). Trends between faces are barely tested. No measured case had a halogen, a precursor or a large ligand, or was on Mo or a compound.", "A random 75 early fragments were searched again, about three times as hard and from another seed. In rev-vdW-DF2 that found a state over 0.1 eV lower (3% of a mean formation energy) in 6 of them, by at most 0.8 eV. The larger ones among them had had about 50 to 65 starts on PET-MAD, where later ones have 112."], "formation_energy_eV": {"reaction": "2 CH4(g) → CHC* + 3.5 H2(g)", "rev-vdW-DF2": 1.04, "r²SCAN+rVV10": 1.18, "optB88-vdW": 1.11, "RPBE": 1.72, "range": "0.68 eV, 54% of their mean size (0.14 eV without RPBE)", "signs": "agree"}, "in_rev-vdW-DF2": {"bonded": "C to 3 Mo (×2)", "bonds_to_the_slab_Å": {"C1–Mo(s)": [2.02, 2.17, 2.17], "C2–Mo(s)": [2.19, 2.31, 2.31]}, "own_bonds_Å": {"C1–C2": 1.4, "C2–H3": 1.1}, "bader_charge_e": -1.32, "bader_charges_e": {"C1": -0.82, "C2": -0.58, "H3": 0.07}, "work_function_eV": {"clean": 4.84, "with_it": 4.76}, "d_band_centre_of_the_bonded_atoms_when_clean_eV": -0.21, "largest_move_of_a_slab_atom_Å": 0.16, "wavenumbers_cm-1": "330 349 442 449 506 738 942 1216 2951", "poses_and_their_eV_above_it_on_the_structures_mesh": [["C to 3 Mo (×2)", 0.0], ["C to 3 Mo (×2)", 0.4]], "structure_Å": "C1 0.00 0.00 1.31; C2 1.13 -0.80 1.57; H3 1.47 -1.04 2.59; Mo(s) -1.33 0.94 0.12; Mo(s) -0.35 -1.72 0.04; Mo(s) 1.50 0.90 0.04; Mo(s) 2.43 -1.72 0.06"}, "run_times": ["a search for a fragment's poses with the learned potential PET-MAD (67 atoms): 67 s on 16 vCPUs (AMD EPYC).", "relaxations with a learned potential, and not DFT (67 atoms): 5 s on one shared H100.", "rev-vdW-DF2 relaxation of a slab, 3 runs (64 to 67 atoms): 29 to 55 s each on 16 vCPUs (AMD EPYC).", "rev-vdW-DF2 single point on a slab, with a search for lower electronic states, 3 runs (64 to 67 atoms): 19 to 242 s each on 16 vCPUs (AMD EPYC).", "r²SCAN+rVV10 single point on a slab, with a search for lower electronic states, 2 runs (64 to 67 atoms): 113 to 123 s each on 16 vCPUs (AMD EPYC).", "optB88-vdW single point on a slab, with a search for lower electronic states, 2 runs (64 to 67 atoms): 37 to 42 s each on 16 vCPUs (AMD EPYC).", "RPBE single point on a slab, with a search for lower electronic states, 2 runs (64 to 67 atoms): 32 to 35 s each on 16 vCPUs (AMD EPYC).", "rev-vdW-DF2 force constants of an adsorbate by finite differences in the DFT code (67 atoms): 205 s on 16 vCPUs (AMD EPYC)."]}